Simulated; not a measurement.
{"formula": "Ti5Ru6Al", "space_group": "Immm", "property": "orbital make-up of the electronic states", "method": {"name": "r²SCAN, with Löwdin's projections of the states", "program": "our DFT code", "known_error": "In our tests on 61 crystals, our DFT code and VASP agreed within 0.05 eV on a centre and 1 point on a share nine times in ten, but another choice of orbitals often changes a share by 10 to 60% of itself, and typically moves a centre by 0.1 eV, or by 0.3 for an early metal's d and 0.7 for a metal's p."}, "notes": ["Our DFT code projects the states on free atoms' orbitals, made orthogonal by Löwdin's method, and our own script averages over energy, so counts and shares are approximate.", "A shell's centre is the mean energy of the middle 80% of its filled states, over all its element's atoms, and its marks are the means around their 10% and 90% points. Its count includes its share of the bonds, so a formally empty shell has one too.", "Energies are from the Fermi level, and states are counted down to −12 eV, or −17 for Ti 3d and Al 3p. A shell may have gaps between its marks, so its centre is a mean and needn't be a level. Weight in a distant band can pull a mark far out, and the centre too.", "Densities of states are of both spins, and are converged to about 5%, except beside narrow peaks and in dips. Those at the Fermi level are averaged over about 0.1 eV, so beside a steep edge they take in its tail.", "The rest of the states lies in shells that aren't named, such as most elements' outer s, or in no orbital, as between the atoms. Most metals' empty p shells aren't projected on, so their neighbours' counts and shares take in part of that weight."], "structure": {"cell": {"a": 4.316, "b": 6.112, "c": 12.942}, "sites": [["Ti", "2a", 0, 0, 0], ["Ti", "4i", 0, 0, 0.3386], ["Ti", "4j", 0.5, 0, 0.1679], ["Ru", "4h", 0, 0.2531, 0.5], ["Ru", "8l", 0, 0.2488, 0.1677], ["Al", "2d", 0.5, 0, 0.5]], "relaxed_in": "r²SCAN", "starting_structure": "a calculated one from the Alexandria database"}, "values": {"filled_shells": {"Ti 3d": {"electrons_per_atom": 2.7, "centre_eV": -2.44, "lower_mark_eV": -4.3, "upper_mark_eV": -0.7}, "Ru 4d": {"electrons_per_atom": 7.4, "centre_eV": -2.6, "lower_mark_eV": -4.3, "upper_mark_eV": -1.0}, "Al 3p": {"electrons_per_atom": 2.3, "centre_eV": -3.37, "lower_mark_eV": -5.2, "upper_mark_eV": -0.8}}, "states_at_the_fermi_level_per_eV_per_atom": 0.23, "mean_states_per_eV_per_atom_in_ranges_from_the_fermi_level": {"−1.5 to 0 eV": 0.85, "−0.3 to 0 eV": 0.35, "0 to 0.3 eV": 0.21, "0 to 1.5 eV": 0.52}, "shares_at_the_fermi_level_percent": {"Ti 3d": 36, "Ru 4d": 25, "Al 3p": 8, "the rest": 30}, "states_at_the_fermi_level_per_eV_per_atom_of_its_element": {"Ti 3d": 0.2, "Ru 4d": 0.11, "Al 3p": 0.23}}, "ground_state": {"method": "r²SCAN", "program": "our DFT code", "energy_above_hull_meV_per_atom": 0, "magnetic_order": "none"}, "notes_on_the_results": {"notes": ["Within 1.5 eV of the Fermi level the density of states, per eV and atom and averaged over about 0.1 eV, is highest (2.29) at the upper end of that range. Within 1.5 eV of the Fermi level it is lowest (0.13) at +0.40 eV."]}, "run_times": {"this_property": ["Our DFT code, r²SCAN single point with density of states (12 atoms, 9×9×9 k-mesh, 16×16×16 k-mesh for the density of states): 70 s on 16 vCPUs (AMD EPYC)."]}}